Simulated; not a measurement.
{"formula": "Cu2ZnOsO6", "space_group": "C2/c", "property": "orbital make-up of the electronic states", "method": {"name": "r²SCAN+U (U = 3 eV on Cu), with Löwdin's projections of the states", "program": "our DFT code", "known_error": "In our tests on eleven compounds of Cr to Ni, VASP's U, which acts on other orbitals than our DFT code's, gave the d states 1 to 9 points more of the valence edge, in one made the lowest empty state another band's, and moved the d states' centre up by up to 0.4 eV and the anion's p down by up to 0.6 in the five where those were compared, while another choice of orbitals often changes a share by 10 to 60% of itself."}, "notes": ["Our DFT code projects the states on free atoms' orbitals, made orthogonal by Löwdin's method, and our own script averages over energy, so counts and shares are approximate.", "A shell's centre is the mean energy of the middle 80% of its filled states, over all its element's atoms, and its marks are the means around their 10% and 90% points. Its count includes its share of the bonds, so a formally empty shell has one too.", "What a shell has below the lowest energy that is counted, as in the 2s bands of N, O and F, is left out, so its count can be short.", "In our tests against measurement (in arXiv:1505.05245 and arXiv:2007.11150), r²SCAN put the d states of Zn and Cd 1.6 to 3.2 eV too high.", "Energies are from the valence-band top, and states are counted down to −12 eV, or −17 for Zn 3d. A shell may have gaps between its marks, so its centre is a mean and needn't be a level. Weight in a distant band can pull a mark far out, and the centre too.", "The U lowers the filled states of the shell that it acts on and raises the empty ones, so these figures depend on its size.", "The shares of the highest filled and the lowest empty state are means over any states that are degenerate with them. Those within 0.3 eV can differ, since a flatter band nearby can outweigh that state.", "The rest of the states lies in shells that aren't named, such as most elements' outer s, or in no orbital, as between the atoms. Most metals' empty p shells aren't projected on, so their neighbours' counts and shares take in part of that weight.", "These states are calculated without spin–orbit coupling, which would split Os 5d.", "The remaining notes are on the crystal's structure and ground state.", "r²SCAN+U puts Cu's and Ag's filled d levels too high, so such a compound's gap is typically 0.8 to 1.5 eV too narrow, and can close."], "values": {"filled_shells": {"Cu 3d": {"electrons_per_atom": 9.5, "centre_eV": -1.95, "lower_mark_eV": -4.4, "upper_mark_eV": -0.6}, "Zn 3d": {"electrons_per_atom": 9.9, "centre_eV": -5.01, "lower_mark_eV": -6.1, "upper_mark_eV": -3.0}, "Os 5d": {"electrons_per_atom": 4.9, "centre_eV": -6.02, "lower_mark_eV": -7.7, "upper_mark_eV": -1.4}, "O 2p": {"electrons_per_atom": 4.9, "centre_eV": -4.13, "lower_mark_eV": -7.3, "upper_mark_eV": -0.9}}, "shares_within_0.3_eV_of_the_valence_band_top_percent": {"O 2p": 47, "Cu 3d": 45, "Zn 3d": 4, "Os 5d": 2, "the rest": 2}, "shares_within_0.3_eV_of_the_conduction_band_bottom_percent": {"Os 5d": 41, "O 2p": 38, "Cu 3d": 11, "Zn 3d": 1, "the rest": 8}, "shares_of_the_highest_filled_state_percent": {"O 2p": 51, "Cu 3d": 43, "Zn 3d": 4, "Os 5d": 1, "the rest": 1}, "shares_of_the_lowest_empty_state_percent": {"Os 5d": 46, "O 2p": 34, "Cu 3d": 9, "the rest": 10}}, "structure": {"cell": {"a": 9.985, "b": 8.906, "c": 5.135, "beta": 99.35}, "sites": [["Cu", "8f", 0.2008, 0.096, 0.3097], ["Zn", "4e", 0, 0.4215, 0.25], ["Os", "4e", 0, 0.7777, 0.25], ["O", "8f", 0.1059, 0.2481, 0.074], ["O", "8f", 0.1031, 0.3947, 0.6211], ["O", "8f", 0.1147, 0.0896, 0.6363]], "relaxed_in": "r²SCAN+U (U = 3 eV on Cu)", "starting_structure": "a calculated one from the Alexandria database"}, "ground_state": {"method": "r²SCAN+U", "program": "our DFT code", "energy_above_hull_meV_per_atom": 81, "magnetic_order": "none"}, "run_times": {"this_property": ["Our DFT code, r²SCAN+U single point with density of states (20 atoms, 150 k-points, 891-point k-mesh for the density of states): 75 s on 16 vCPUs (Intel Xeon)."]}}